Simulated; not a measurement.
{"formula": "Y3Pt8Ag", "space_group": "R3m", "property": "Bader charges", "method": {"name": "r²SCAN, with Bader's analysis of the density", "program": "our DFT code", "known_error": "In our tests on over 100 crystals, our DFT code's and VASP's mean charges of an element differed by 0.01 e in the median, and by about 0.3 e at most, in perchlorates, where our DFT code's match a calculation with all the electrons."}, "notes": ["Sites are numbered by element in the order of the structure's list, and are given only where an element's atoms differ by 0.05 e or more.", "A Bader charge is not an oxidation state: in a salt it's usually smaller, and in an alloy it also counts how the atoms share the space.", "Our own script averages the atoms' charges, and gives any maximum of the density on a bond between two like atoms of a non-metal or metalloid to those atoms.", "Electrons between the atoms, as in an electride, count as an atom's unless the density has a maximum there.", "The values leave out spin–orbit coupling."], "values": {"mean_charges_e": {"Y": 1.83, "Pt": -0.69, "Ag": 0.02}, "charges_of_unlike_sites_e": {"Pt1": -0.59, "Pt2": -0.76, "Pt3": -0.7, "Pt4": -0.69}, "mean_basin_volumes_Å3": {"Y": 14.4, "Pt": 19.7, "Ag": 18.4}}, "structure": {"cell": {"a": 5.366, "c": 26.394}, "sites": [["Y", "3a", 0, 0, 0], ["Y", "3a", 0, 0, 0.13], ["Y", "3a", 0, 0, 0.5182], ["Pt", "3a", 0, 0, 0.3198], ["Pt", "3a", 0, 0, 0.8199], ["Pt", "9b", 0.1665, 0.8335, 0.4042], ["Pt", "9b", 0.1682, 0.8318, 0.9026], ["Ag", "3a", 0, 0, 0.637]], "relaxed_in": "r²SCAN", "starting_structure": "a calculated one from the Alexandria database"}, "ground_state": {"method": "r²SCAN", "program": "our DFT code", "energy_above_hull_meV_per_atom": 2, "magnetic_order": "none"}, "run_times": {"this_property": ["Our DFT code, r²SCAN single point with Bader charges (12 atoms, 500 k-points): 1.9 min on 4 vCPUs (Intel Xeon)."]}}